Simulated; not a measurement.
{"formula": "Sc2Mo4Ga3C3", "space_group": "C2/c", "property": "plasma frequency and Fermi velocity", "method": {"name": "r²SCAN", "program": "The DFT code and BoltzTraP2 26.3.1", "known_error": "In our tests on 28 metals, its plasma frequencies missed the measured ones by 13% in the median and were mostly too high, most of all in the magnets Fe and FeSn, at 1.7 and 2.6 times the measured."}, "notes": ["BoltzTraP2 interpolated the bands from 3589 irreducible k-points. The sums over the Fermi surface are at 300 K, without spin–orbit coupling. The plasma frequency is Drude's, unscreened. All electrons are taken to have one mean free path λ, which isn't calculated. Correlations that make electrons heavier are left out."], "structure": {"cell": {"a": 9.338, "b": 5.416, "c": 13.716, "beta": 103.9}, "sites": [["Sc", "8f", 0.0416, 0.081, 0.8904], ["Mo", "8f", 0.1113, 0.4075, 0.0796], ["Mo", "8f", 0.2266, 0.4217, 0.4206], ["Ga", "4e", 0, 0.4594, 0.25], ["Ga", "8f", 0.2289, 0.1421, 0.2515], ["C", "4c", 0.25, 0.25, 0], ["C", "8f", 0.0837, 0.2508, 0.4998]], "relaxed_in": "r²SCAN", "starting_structure": "a calculated one from the Open Quantum Materials Database"}, "values": {"plasma_frequency_eV": 2.29, "rms_fermi_velocity_1e5_m_per_s": 2.5, "resistivity_times_mean_free_path_1e-16_ohm_m2": 24.9, "lowest_plasma_frequency_eV": 2.13, "highest_plasma_frequency_eV": 2.53, "resistivity_times_mean_free_path_along_best_axis_1e-16_ohm_m2": 20.4, "resistivity_times_mean_free_path_along_worst_axis_1e-16_ohm_m2": 29.1}, "ground_state": {"method": "r²SCAN", "program": "dft", "energy_above_hull_meV_per_atom": 0, "magnetic_order": "none"}, "notes_on_the_results": {"notes": ["The plasma frequency is 2.53 eV along b, 2.19 at 6° from [10−1] and 2.13 at 16° from [101], with a root mean square of 2.29. On their own k-mesh, these sums have 0.45 states per eV and atom at the Fermi level.", "The resistivity times λ is 20.4 × 10⁻¹⁶ Ω m² along b, 27.1 at 6° from [10−1] and 29.1 at 23° from the normal to the bc plane, with a harmonic mean of 24.9."]}, "run_times": {"this_property": ["r²SCAN single point with band energies, 13 runs (24 atoms, 144 k-points): from 20 s (bands at 70 k-points) to 3.3 min (bands at 678 k-points) on 16 vCPUs, summing to 16 min.", "BoltzTraP2, band interpolation and Boltzmann transport, 4 runs (24 atoms, 10 bands): from 2 s (70 irreducible k-points) to 6 s (1,357 irreducible k-points) on 4 vCPUs (AMD EPYC), summing to 12 s.", "BoltzTraP2, band interpolation and Boltzmann transport (24 atoms, 10 bands, 3,589 irreducible k-points): 33 s on 32 vCPUs (Intel Xeon).", "Together these used 4.5 vCPU-hours."]}}